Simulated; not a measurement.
{"formula": "LaBiCu2O2S2", "space_group": "P4mm", "property": "point defect", "of": {"defect": "Cu vacancy"}, "method": {"name": "HSE06 supercell at one k-point, with the atoms held where r²SCAN left them after a search in PBEsol, and corrected for its size", "program": "VASP 6.6.1, with our DFT code for the band gap and the permittivities, and pydefect 0.10.1 for the correction"}, "notes": ["Charges from +1 to −1 were calculated, in a supercell of 64 atoms whose images lie 11.1 Å apart. There, at one mean-value k-point, away from Γ, VASP relaxed seven defect structures with PBEsol, and then, with r²SCAN, the best at each charge that the defect held. A relaxation stops, often at its first step in the second functional, once it is predicted to gain under 4 meV more in the first or 8 meV in the second, and that gain is counted. One that runs out of steps may have up to 50 meV left. The size correction (after Kumagai and Oba) uses a static permittivity of 22 to 44 by axis.", "A shallow level's depth isn't the hybrid's own, since the model takes its mass and permittivity from the study in r²SCAN.", "The remaining notes are on the crystal's structure and ground state.", "r²SCAN binds monovalent Cu in oxides too weakly against divalent Cu and the metal, by about 0.1 eV for each Cu atom in our test against measurement. So it makes Cu₂O unstable against CuO and Cu, though the real one is stable.", "The ground state's two gaps alone don't show whether spin–orbit coupling has inverted the bands.", "r²SCAN puts Cu's and Ag's filled d levels too high, so such a compound's gap is typically 0.6 to 1.1 eV too narrow, and can close.", "With spin–orbit coupling a gap in r²SCAN is usually too narrow, unless the bands are inverted, so it needn't be nearer the real one than the gap without."], "caution": "Some of these results are doubtful; see the notes after them.", "structure": {"cell": {"a": 3.924, "c": 8.579}, "sites": [["La", "1a", 0, 0, 0], ["Bi", "1b", 0.5, 0.5, 0.2965], ["Cu", "2c", 0.5, 0, 0.6567], ["O", "2c", 0.5, 0, 0.1614], ["S", "1a", 0, 0, 0.5071], ["S", "1b", 0.5, 0.5, 0.8286]], "relaxed_in": "r²SCAN", "starting_structure": "a calculated one from the Open Quantum Materials Database"}, "values": {"host_band_gap_eV": 1.42, "stable_charges": [0, -1], "transition_levels": [{"charges": "0/-1", "above_valence_band_eV": 0.02, "below_conduction_band_eV": 1.4, "kind": "shallow acceptor"}]}, "ground_state": {"method": "r²SCAN", "program": "our DFT code", "energy_above_hull_meV_per_atom": 2, "magnetic_order": "none"}, "notes_on_the_results": {"notes": ["VASP then ran HSE06 on two of the defect's structures and on the perfect cell, with the atoms held. Those are the states that were stable in r²SCAN or might become so, and the hybrid hasn't tested any other charge. The valence-band top is the perfect cell's highest level, moved by r²SCAN's step from its k-point to the true top, and the gap of 1.4 eV is HSE06's by our DFT code. These values leave out spin–orbit coupling, which narrows the ground state's gap by 0.22 eV.", "As the Fermi level rises through the gap, the defect's charge goes from 0 to −1. (0/−1) is shallow: no deeper state of its hole was found, and a hydrogen-like model with a calculated band mass of 2.1 free-electron masses binds it by roughly 0.023 eV. No positive state was found to be stable in the gap.", "Counting from the valence-band top, the study from r²SCAN's energies, in the same gap, has (0/−1) shallow, about 0.023 eV from the valence-band top by a hydrogen-like model.", "At a charge of −1, its 4 nearest S (at first 2.34 to 2.45 Å away) move about 0.05 Å outwards, and its 4 nearest Cu (at first 2.77 Å away) move about 0.1 Å inwards.", "In HSE06 some of the charge is in a band at a charge of 0, so that state is left out.", "These further numbers aren't settled. A state at a charge of 0 isn't counted, since some of the charge is in a band. If it is counted, then by HSE06's own states, at 0 and −1, (0/−1) lies 0.19 eV above the valence-band top. The energy of so spread a hole depends on the cell. At its one k-point, the perfect crystal's highest filled level lies 0.06 eV below the valence-band top, and the hole gains up to 0.12 eV by exchange with itself."], "on_the_method": {"known_error": "This sort of defect wasn't checked systematically, but donors' levels deeper than 0.1 eV were 0.3 eV from measured ones on average, and anion vacancies' 0.5 eV."}}, "run_times": {"this_property": ["Our DFT code, r²SCAN single point, 2 runs (8 atoms): 11 s (64 k-points) and 16 s (294 k-points) on 4 vCPUs (Intel Xeon).", "Our DFT code, HSE06 single point (8 atoms, 128 k-points): 41 s on 16 vCPUs (Intel Xeon).", "Our DFT code, r²SCAN single point with band energies (8 atoms, 128 k-points, bands at 4 k-points): 11 s on 4 vCPUs (Intel Xeon).", "Our DFT code, r²SCAN DFPT Γ-point phonons, permittivity and Born charges with their ground state (8 atoms, 294 k-points, further k-points of its own for the field's response): 53 s on 16 vCPUs (AMD EPYC).", "pydefect, finite-size charge corrections, 7 runs: 2 to 4 s each on 4 vCPUs, summing to 17 s.", "Its runs, timed or not, include those on the perfect crystal, and the semilocal search for the defect's structures."]}}